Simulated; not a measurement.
{"formula": "CaAu8Sb3", "space_group": "P1", "property": "Mössbauer parameters", "of": {"nucleus": "121Sb"}, "method": {"name": "r²SCAN", "program": "dft", "known_error": "In our tests its isomer shifts missed 16 measured ones by 0.5 mm/s on average, and its quadrupole couplings missed 83 measured ones of various elements, three of them Sb's, by 10% in the median."}, "notes": ["The parameters are for atoms at rest. Velocities are for the γ ray of 37.13 keV. The coupling is eQVzz, for the ground level's tabulated quadrupole moment Q of −543 mb (Stone, IAEA, INDC(NDS)-0833, 2021). A site's number counts its element's sites in the structure's order.", "The isomer shift is against InSb, from the density at the nucleus by a straight line that is fitted to the measured shifts of 16 sites. In our tests that line put InSb itself at +0.47 mm/s, and not at zero. How well it ranks similar crystals hasn't been tested.", "Spin–orbit coupling is left out, which can move the gradients at and beside Au and Sb. In our tests it moved some heavy elements' by next to nothing, and Bi's in Bi₂Se₃ by over half."], "caution": "Some of these results are doubtful; see the notes after them.", "structure": {"cell": {"a": 5.608, "b": 5.665, "c": 9.664, "alpha": 72.96, "beta": 72.79, "gamma": 60.1}, "sites": [["Ca", "1a", 0, 0, 0], ["Au", "1a", 0.0264, 0.4364, 0.6803], ["Au", "1a", 0.0963, 0.2051, 0.4309], ["Au", "1a", 0.4444, 0.8729, 0.6604], ["Au", "1a", 0.4657, 0.3976, 0.2055], ["Au", "1a", 0.463, 0.9077, 0.1925], ["Au", "1a", 0.6438, 0.6771, 0.9312], ["Au", "1a", 0.8586, 0.0106, 0.7137], ["Au", "1a", 0.989, 0.4312, 0.1417], ["Sb", "1a", 0.3694, 0.402, 0.8567], ["Sb", "1a", 0.4969, 0.5036, 0.4757], ["Sb", "1a", 0.8354, 0.8818, 0.3896]], "relaxed_in": "r²SCAN", "starting_structure": "a calculated one from the Alexandria database"}, "values": {"sites": {"Sb1": {"isomer_shift_mm_per_s": -3.18, "quadrupole_coupling_mm_per_s": -4.3, "Vzz_1e21_V_per_m2": 9.81, "asymmetry": 0.22, "Vzz_axis": "at 77° to its shortest bond (to Au)"}, "Sb2": {"isomer_shift_mm_per_s": -4.59, "quadrupole_coupling_mm_per_s": -1.86, "Vzz_1e21_V_per_m2": 4.25, "asymmetry": 0.48, "Vzz_axis": "at 61° to its shortest bond (to Au)"}, "Sb3": {"isomer_shift_mm_per_s": -4.52, "quadrupole_coupling_mm_per_s": 6.45, "Vzz_1e21_V_per_m2": -14.7, "asymmetry": 0.3, "Vzz_axis": "at 24° to its shortest bond (to Au)"}}, "mean_isomer_shift_mm_per_s": -4.1}, "ground_state": {"method": "r²SCAN", "program": "dft", "energy_above_hull_meV_per_atom": 98, "magnetic_order": "none"}, "notes_on_the_results": {"notes": ["At Sb2, a coarser mesh of k-points changes the quadrupole coupling by 0.35 mm/s.", "By Löwdin's projections, Sb1's valence shell holds 1.84 s and 3.50 p electrons, of which the p orbital along the axis of Vzz holds 1.08 electrons, and the two across it 1.21 each on average; Sb2's valence shell holds 1.92 s and 3.27 p electrons, of which the p orbital along the axis of Vzz holds 1.06 electrons, and the two across it 1.11 each on average; Sb3's valence shell holds 1.91 s and 3.42 p electrons, of which the p orbital along the axis of Vzz holds 1.27 electrons, and the two across it 1.08 each on average. These counts move charge from anions to cations, so they compare only between sites with like neighbours, and to about 0.03 electron. In our tests an imbalance of under 0.2 electron followed the gradient poorly. In a few test crystals an s electron was worth about −19 mm/s of shift, and a p electron +1."]}, "run_times": {"this_property": ["r²SCAN single point with electric field gradients, 2 runs (12 atoms): 43 s (405 k-points) and 78 s (792 k-points) on 16 vCPUs (AMD EPYC).", "r²SCAN single point (12 atoms, 405 k-points): 57 s on 16 vCPUs (AMD EPYC).", "Together these used 47 vCPU-minutes."]}}